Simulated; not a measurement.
{"formula": "Sr2InSbO6", "space_group": "P2_1/c", "property": "infrared spectrum", "method": {"name": "r²SCAN, from the harmonic vibrations at Γ and the Born charges", "program": "dft", "known_error": "In our tests of r²SCAN on 200 measured infrared and Raman lines of 41 crystals, half of the frequencies were within 1.6% and nine in ten within 7%, soft ones worst, but no intensity was compared with a measurement."}, "notes": ["By symmetry, the optical modes are 12Ag + 12Bg, seen in Raman spectra alone; and 17Au + 16Bu, seen in infrared spectra alone.", "Only a few kinds of bond are examined in naming a mode's motion, so it may also stretch others.", "The lines are at their harmonic, transverse frequencies. Stability away from Γ wasn't calculated. Intensities are areas, averaged over directions and for a mole of the formula as it's written. A relative one has the largest as 100, and is null where symmetry forbids the line. Brackets give the direction of the field that is absorbed. Only the main shares of the kinetic energy are given.", "The values leave out spin–orbit coupling.", "The remaining notes are on the crystal's structure and ground state.", "The gap in r²SCAN is typically 20 to 30% too narrow, by our tests."], "caution": "Some of these results are doubtful; see the notes after them.", "structure": {"cell": {"a": 5.736, "b": 5.754, "c": 9.925, "beta": 125.2}, "sites": [["Sr", "4e", 0.2563, 0.0298, 0.75], ["In", "2a", 0, 0, 0], ["Sb", "2d", 0.5, 0, 0.5], ["O", "4e", 0.1901, 0.016, 0.2604], ["O", "4e", 0.2628, 0.7064, 0.0362], ["O", "4e", 0.3338, 0.2258, 0.038]], "relaxed_in": "r²SCAN", "starting_structure": "a calculated one from the Materials Project"}, "values": {"infrared_active_lines": 33, "strongest_line_cm-1": 625, "its_intensity_km_per_mol": 909, "total_intensity_km_per_mol": 7079, "highest_polar_longitudinal_frequency_cm-1": 726, "lines": [{"frequency_cm-1": 96, "symmetry": "Au (∥ b)", "relative_intensity": 0, "raman_active": false, "kinetic_energy": "Sr 65%"}, {"frequency_cm-1": 98, "symmetry": "Ag", "relative_intensity": null, "raman_active": true, "kinetic_energy": "Sr 76%, O 24%"}, {"frequency_cm-1": 106, "symmetry": "Bu (⊥ b)", "relative_intensity": 2, "raman_active": false, "kinetic_energy": "Sr 76%, In 18%"}, {"frequency_cm-1": 114, "symmetry": "Au (∥ b)", "relative_intensity": 6, "raman_active": false, "kinetic_energy": "Sr 71%, In 18%"}, {"frequency_cm-1": 115, "symmetry": "Bg", "relative_intensity": null, "raman_active": true, "kinetic_energy": "Sr 89%"}, {"frequency_cm-1": 117, "symmetry": "Ag", "relative_intensity": null, "raman_active": true, "kinetic_energy": "Sr 52%, O 48%"}, {"frequency_cm-1": 120, "symmetry": "Bu (⊥ b)", "relative_intensity": 5, "raman_active": false, "kinetic_energy": "Sb 40%, In 32%, O 25%"}, {"frequency_cm-1": 129, "symmetry": "Au (∥ b)", "relative_intensity": 0, "raman_active": false, "kinetic_energy": "Sr 34%, In 29%, Sb 26%"}, {"frequency_cm-1": 137, "symmetry": "Ag", "relative_intensity": null, "raman_active": true, "kinetic_energy": "Sr 94%"}, {"frequency_cm-1": 137, "symmetry": "Bg", "relative_intensity": null, "raman_active": true, "kinetic_energy": "O 61%, Sr 39%"}, {"frequency_cm-1": 138, "symmetry": "Bg", "relative_intensity": null, "raman_active": true, "kinetic_energy": "O 75%, Sr 25%"}, {"frequency_cm-1": 144, "symmetry": "Bu (⊥ b)", "relative_intensity": 22, "raman_active": false, "kinetic_energy": "Sr 60%, In 15%"}, {"frequency_cm-1": 147, "symmetry": "Au (∥ b)", "relative_intensity": 6, "raman_active": false, "kinetic_energy": "In 45%, Sb 26%, Sr 22%"}, {"frequency_cm-1": 150, "symmetry": "Au (∥ b)", "relative_intensity": 13, "raman_active": false, "kinetic_energy": "Sr 41%, In 32%, Sb 17%"}, {"frequency_cm-1": 152, "symmetry": "Bg", "relative_intensity": null, "raman_active": true, "kinetic_energy": "Sr 56%, O 44%"}, {"frequency_cm-1": 155, "symmetry": "Bu (⊥ b)", "relative_intensity": 15, "raman_active": false, "kinetic_energy": "Sr 59%, In 17%"}, {"frequency_cm-1": 161, "symmetry": "Bg", "relative_intensity": null, "raman_active": true, "kinetic_energy": "Sr 78%, O 22%"}, {"frequency_cm-1": 175, "symmetry": "Ag", "relative_intensity": null, "raman_active": true, "kinetic_energy": "Sr 66%, O 34%"}, {"frequency_cm-1": 200, "symmetry": "Au (∥ b)", "relative_intensity": 21, "raman_active": false, "kinetic_energy": "In 34%, O 32%, Sb 32%"}, {"frequency_cm-1": 211, "symmetry": "Bu (⊥ b)", "relative_intensity": 20, "raman_active": false, "kinetic_energy": "In 51%, O 36%"}, {"frequency_cm-1": 213, "symmetry": "Ag", "relative_intensity": null, "raman_active": true, "kinetic_energy": "O 95%"}, {"frequency_cm-1": 214, "symmetry": "Bu (⊥ b)", "relative_intensity": 52, "raman_active": false, "kinetic_energy": "In 52%, O 38%"}, {"frequency_cm-1": 218, "symmetry": "Au (∥ b)", "relative_intensity": 29, "raman_active": false, "kinetic_energy": "O 43%, In 42%"}, {"frequency_cm-1": 219, "symmetry": "Bu (⊥ b)", "relative_intensity": 29, "raman_active": false, "kinetic_energy": "In 36%, O 36%, Sb 20%"}, {"frequency_cm-1": 222, "symmetry": "Au (∥ b)", "relative_intensity": 1, "raman_active": false, "kinetic_energy": "O 62%, In 27%"}, {"frequency_cm-1": 250, "symmetry": "Ag", "relative_intensity": null, "raman_active": true, "kinetic_energy": "O 95%"}, {"frequency_cm-1": 251, "symmetry": "Au (∥ b)", "relative_intensity": 0, "raman_active": false, "kinetic_energy": "O 77%"}, {"frequency_cm-1": 262, "symmetry": "Au (∥ b)", "relative_intensity": 2, "raman_active": false, "kinetic_energy": "O 49%, Sb 22%, Sr 15%"}, {"frequency_cm-1": 270, "symmetry": "Bu (⊥ b)", "relative_intensity": 2, "raman_active": false, "kinetic_energy": "O 70%, Sb 22%"}, {"frequency_cm-1": 273, "symmetry": "Bu (⊥ b)", "relative_intensity": 3, "raman_active": false, "kinetic_energy": "O 71%, Sb 20%"}, {"frequency_cm-1": 276, "symmetry": "Bg", "relative_intensity": null, "raman_active": true, "kinetic_energy": "O 90%"}, {"frequency_cm-1": 315, "symmetry": "Au (∥ b)", "relative_intensity": 65, "raman_active": false, "kinetic_energy": "O 63%, Sb 35%"}, {"frequency_cm-1": 320, "symmetry": "Ag", "relative_intensity": null, "raman_active": true, "kinetic_energy": "O 99%"}, {"frequency_cm-1": 325, "symmetry": "Au (∥ b)", "relative_intensity": 9, "raman_active": false, "kinetic_energy": "O 72%, Sb 19%"}, {"frequency_cm-1": 329, "symmetry": "Bu (⊥ b)", "relative_intensity": 25, "raman_active": false, "kinetic_energy": "O 58%, Sb 30%"}, {"frequency_cm-1": 345, "symmetry": "Bu (⊥ b)", "relative_intensity": 62, "raman_active": false, "kinetic_energy": "O 76%, Sb 20%"}, {"frequency_cm-1": 353, "symmetry": "Bu (⊥ b)", "relative_intensity": 94, "raman_active": false, "kinetic_energy": "O 71%, Sb 25%"}, {"frequency_cm-1": 359, "symmetry": "Bg", "relative_intensity": null, "raman_active": true, "kinetic_energy": "O 98%"}, {"frequency_cm-1": 366, "symmetry": "Bu (⊥ b)", "relative_intensity": 5, "raman_active": false, "kinetic_energy": "O 74%, Sb 19%"}, {"frequency_cm-1": 383, "symmetry": "Bg", "relative_intensity": null, "raman_active": true, "kinetic_energy": "O 99%"}, {"frequency_cm-1": 390, "symmetry": "Au (∥ b)", "relative_intensity": 0, "raman_active": false, "kinetic_energy": "O 75%, Sb 18%"}, {"frequency_cm-1": 403, "symmetry": "Ag", "relative_intensity": null, "raman_active": true, "kinetic_energy": "O 100%"}, {"frequency_cm-1": 409, "symmetry": "Ag", "relative_intensity": null, "raman_active": true, "kinetic_energy": "O 100%"}, {"frequency_cm-1": 436, "symmetry": "Bg", "relative_intensity": null, "raman_active": true, "kinetic_energy": "O 100%"}, {"frequency_cm-1": 453, "symmetry": "Au (∥ b)", "relative_intensity": 4, "raman_active": false, "kinetic_energy": "O 81%"}, {"frequency_cm-1": 515, "symmetry": "Bg", "relative_intensity": null, "raman_active": true, "kinetic_energy": "O 100%", "motion": "stretches Sb–O"}, {"frequency_cm-1": 516, "symmetry": "Ag", "relative_intensity": null, "raman_active": true, "kinetic_energy": "O 100%", "motion": "stretches Sb–O"}, {"frequency_cm-1": 518, "symmetry": "Ag", "relative_intensity": null, "raman_active": true, "kinetic_energy": "O 100%", "motion": "stretches Sb–O"}, {"frequency_cm-1": 625, "symmetry": "Bu (⊥ b)", "relative_intensity": 0, "raman_active": false, "kinetic_energy": "O 93%", "motion": "stretches Sb–O"}, {"frequency_cm-1": 625, "symmetry": "Au (∥ b)", "relative_intensity": 100, "raman_active": false, "kinetic_energy": "O 94%", "motion": "stretches Sb–O"}, {"frequency_cm-1": 632, "symmetry": "Au (∥ b)", "relative_intensity": 0, "raman_active": false, "kinetic_energy": "O 93%", "motion": "stretches Sb–O"}, {"frequency_cm-1": 635, "symmetry": "Bu (⊥ b)", "relative_intensity": 96, "raman_active": false, "kinetic_energy": "O 94%", "motion": "stretches Sb–O"}, {"frequency_cm-1": 637, "symmetry": "Au (∥ b)", "relative_intensity": 1, "raman_active": false, "kinetic_energy": "O 94%", "motion": "stretches Sb–O"}, {"frequency_cm-1": 641, "symmetry": "Bu (⊥ b)", "relative_intensity": 86, "raman_active": false, "kinetic_energy": "O 94%", "motion": "stretches Sb–O"}, {"frequency_cm-1": 693, "symmetry": "Bg", "relative_intensity": null, "raman_active": true, "kinetic_energy": "O 99%", "motion": "stretches Sb–O"}, {"frequency_cm-1": 723, "symmetry": "Bg", "relative_intensity": null, "raman_active": true, "kinetic_energy": "O 100%", "motion": "stretches Sb–O"}, {"frequency_cm-1": 740, "symmetry": "Ag", "relative_intensity": null, "raman_active": true, "kinetic_energy": "O 100%", "motion": "stretches Sb–O"}]}, "ground_state": {"method": "r²SCAN", "program": "dft", "energy_above_hull_meV_per_atom": 0, "magnetic_order": "none"}, "notes_on_the_results": {"notes": ["The second strongest line, at 635 cm⁻¹, is 96% as strong as the strongest, so a small error could make them change places.", "The Born charges, as means over directions and each element's atoms, are 2.50 for Sr, 3.60 for In, 4.73 for Sb and −2.22 for O. A line's dipole needn't follow from the mean Born charges, since their principal values run from −3.06 to −1.72 for O.", "The remaining notes are on the crystal's structure and ground state.", "Learned potentials relaxed some other structures of this formula and put them higher, and DFT didn't calculate them, so one may still be lower."]}, "run_times": {"this_property": ["r²SCAN DFPT Γ-point phonons, permittivity and Born charges with their ground state (20 atoms, 60 k-points, further k-points of its own for the field's response): 70 s on 16 vCPUs (AMD EPYC)."]}}